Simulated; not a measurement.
{"guest": "Cl", "face": "ScSi(010)", "about": "Cl in place of Sc, from the face inwards. That bears on whether it gathers at the face of a growing film of ScSi, or is buried in it. The face was cut from the crystal with a = 3.98, b = 9.87, c = 3.66 Å, with Sc outermost.", "method": "Plane-wave PAW DFT in VASP 6.6.1, with its usual datasets at 450 eV. rev-vdW-DF2 made the structures, from the proposals of the learned potential PET-MAD. RPBE, BEEF-vdW and r²SCAN+rVV10 are single points on those, with all lengths scaled to each one's own lattice. The face is an ideal one, in a small cell with no other defect, and energies are electronic unless they say otherwise. The slab is Sc24Si24, 12.5 Å thick with its lowest 16 atoms held, in a cell of 0.58 nm² by 26.1 Å. Its k-mesh is 3×3 for structures and 4×4 shifted for energies, which are extrapolated from a Gaussian smearing of 0.2 eV, and have a dipole correction. The slab's runs have no spin, and each state was tested for a magnet from one start in rev-vdW-DF2. Against rev-vdW-DF2's, lengths are +1.2% in RPBE, +0.1% in BEEF-vdW, +0.2% in r²SCAN+rVV10. The guest is counted from HCl less ½ H2, in the gas, and the atom that it replaces from solid Sc, which needn't be in equilibrium with this compound.", "search": "One Sc atom was replaced in each of 3 of its planes. At each site, PET-MAD relaxed 32 starts up to 1.5 Å off the site, and DFT the lowest one or two that stayed within 2.4 Å of it and left the other atoms on theirs. Any structure in which whole planes of the film had slid was set aside, even if lower, since these values are for the unfaulted film. The guest may be lower between the atoms, on top of the face, or where a neighbour has filled the site, none of which is sought here, and nor is any barrier.", "known_errors": ["Our check against measurements, mostly quoted ones, had only lone atoms in pure metals, with no halogen and only two on a lattice site. It added the interstitials' zero-point energies. For the deepest H's energy against the enthalpy of solution in the bulk, in 14 cases (H), rev-vdW-DF2 was off by a mean 0.11 eV (24% of their mean size), and by 21% in the changes between them, which met our mark. The first figure is 42% in RPBE, 52% in BEEF-vdW and 23% in r²SCAN+rVV10. For the face's state against the deepest, beside the enthalpy of segregation, in 15 cases (C, S, Si and H), rev-vdW-DF2 was off by a mean 0.29 eV (23% of their mean size), and by 56% in the changes between them, which missed our mark. The first figure is 25% in RPBE, 25% in BEEF-vdW and 30% in r²SCAN+rVV10. Those on a lattice site were off by 0.70 eV (50%) and 0.75 eV (79%), against measurements that we had marked beforehand as weak.", "In random samples, the differences between a case's states and tops moved by a mean 0.01 eV (1% of their mean size) and at most 0.10 eV, in 174 cases, with two more k-points each way in rev-vdW-DF2. Lone atoms' formation energies then moved by a mean 0.01 eV (1% of their mean size) and at most 0.14 eV, in 171 cases. The Bader charges' grid wasn't tested.", "Our DFT code, a second code with its own datasets, differed on the energies between states and tops by a mean 0.02 eV (1% of their mean size) and at most 0.14 eV, in 122 cases, and in r²SCAN+rVV10 by a mean 0.02 eV (1% of their mean size) and at most 0.15 eV, in 122 cases. It didn't repeat the formation energies.", "On lattice sites, a larger slab moved those differences in rev-vdW-DF2 by a mean 0.11 eV (13% of their mean size) and at most 0.53 eV, in 18 cases, and the formation energies by a mean 0.09 eV (5% of their mean size) and at most 0.59 eV, in 20 cases.", "Between the atoms, a larger slab moved those differences in rev-vdW-DF2 by a mean 0.08 eV (4% of their mean size) and at most 0.37 eV, in 9 cases, and the formation energies by a mean 0.05 eV (4% of their mean size) and at most 0.20 eV, in 9 cases.", "With three times the starts, on the same potential, 1 of 119 states and 1 of 15 tops were new or over 0.05 eV lower."], "sites": [{"site_under_the_outermost_atoms_Å": 0.0, "outcome": "No minimum was found with the guest on that site. DFT's starts ended 2 with the guest over 2.4 Å from the site."}, {"site_under_the_outermost_atoms_Å": 2.6, "the_guest_lies": "beside or over the vacancy, rather than in it", "formation_energy_eV": {"rev-vdW-DF2": 3.56, "RPBE": 4.01, "BEEF-vdW": 3.85, "r²SCAN+rVV10": 3.84, "range": "0.45 eV, 12% of their mean size", "signs": "agree"}, "energy_over_that_at_4.8_Å_eV": {"rev-vdW-DF2": 0.02, "RPBE": 0.01, "BEEF-vdW": 0.06, "r²SCAN+rVV10": 0.01, "range": "0.05 eV, of values near zero", "signs": "too near zero to tell"}, "in_rev-vdW-DF2": {"move_off_the_site_Å": 1.37, "height_over_the_clean_face's_outermost_atoms_Å": -3.3, "nearest_neighbours_Å": {"Sc": [2.55, 2.55, 2.76], "Si": [2.59, 2.76, 2.76]}, "bader_charge_e": -0.79, "largest_move_of_a_film_atom_Å": 0.44, "it_and_its_neighbours_Å": "Cl 0.00 0.00 -3.30; Sc -1.99 0.69 -4.74; Sc 1.99 0.69 -4.74; Si 0.00 -1.28 -5.55; Si 2.11 0.98 -1.83; Si -2.11 0.98 -1.83; Sc 0.00 2.66 -2.54"}}, {"site_under_the_outermost_atoms_Å": 4.8, "the_guest_lies": "beside or over the vacancy, rather than in it", "formation_energy_eV": {"rev-vdW-DF2": 3.54, "RPBE": 4.0, "BEEF-vdW": 3.79, "r²SCAN+rVV10": 3.83, "range": "0.46 eV, 12% of their mean size", "signs": "agree"}, "in_rev-vdW-DF2": {"move_off_the_site_Å": 1.02, "height_over_the_clean_face's_outermost_atoms_Å": -3.8, "nearest_neighbours_Å": {"Si": [2.35], "Sc": [2.84, 2.84]}, "bader_charge_e": -0.83, "largest_move_of_a_film_atom_Å": 0.62, "it_and_its_neighbours_Å": "Cl 0.00 0.00 -3.80; Si 0.00 -0.07 -1.45; Sc 1.90 1.74 -2.62; Sc -1.91 1.74 -2.62"}}], "doubts": ["Some of these results are doubtful; see the notes after them."], "notes_on_the_results": {"doubts": ["The state at 2.6 Å may be a magnet, as its test with spin gave no usable energy.", "The state at 2.6 Å has a whole plane of the film shifted sideways by 0.3 Å, so its energy may depend on the slab's size.", "The state at 4.8 Å isn't the lowest that was found. A structure with one of the film's atoms moved by over 1.5 Å lies 1.01 eV lower, in rev-vdW-DF2 on the structures' mesh, and such structures weren't sought for themselves."]}, "run_times": ["rev-vdW-DF2 single points on a crystal at several volumes in VASP, 2 runs (2 to 4 atoms): 442 to 665 s each on 16 vCPUs (AMD EPYC).", "RPBE single points on a crystal at several volumes in VASP, 2 runs (2 to 4 atoms): 56 to 237 s each on 16 vCPUs (AMD EPYC).", "BEEF-vdW single points on a crystal at several volumes in VASP, 2 runs (2 to 4 atoms): 589 to 801 s each on 16 vCPUs (AMD EPYC, Intel Xeon).", "r²SCAN+rVV10 single points on a crystal at several volumes in VASP, 2 runs (2 to 4 atoms): 231 to 716 s each on 16 vCPUs (AMD EPYC, Intel Xeon).", "a search with the learned potential PET-MAD, 4 runs (48 atoms): 39 to 80 s each on 16 vCPUs (AMD EPYC).", "rev-vdW-DF2 relaxation of a slab in VASP, with the learned potential PET-MAD choosing the steps, 9 runs (48 atoms): 479 to 1,713 s each on 16 vCPUs (AMD EPYC, Intel Xeon).", "rev-vdW-DF2 single point on a slab in VASP, with Bader's charges by critic2, 3 runs (48 atoms): 325 to 520 s each on 16 vCPUs (AMD EPYC, Intel Xeon).", "RPBE, BEEF-vdW and r²SCAN+rVV10 single points on a slab in VASP, 3 runs (48 atoms): 854 to 1,293 s each on 16 vCPUs (AMD EPYC, Intel Xeon).", "rev-vdW-DF2 test for spin in VASP, 3 runs (48 atoms): 1,050 to 6,222 s each on 16 vCPUs (Intel Xeon).", "rev-vdW-DF2 relaxation of a molecule, and its single points in four functionals, in VASP, 2 runs (2 atoms): 132 to 182 s each on 16 vCPUs (AMD EPYC)."]}